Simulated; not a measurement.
{"formula": "Sr2PdUO6", "space_group": "C2/m", "property": "band gap", "method": {"name": "HSE06, without phonons or spin–orbit coupling, but for the values that name the coupling", "program": "dft", "known_error": "In our three tests on gaps that end in an empty f level, HSE06 without spin–orbit coupling lay 0 to 1.1 eV above the measured optical gap."}, "notes": ["If this gap lies between the filled and the empty d levels of Pd, excitations within that shell can absorb light far below it.", "The change that spin–orbit coupling makes to the gap is from HSE06 made self-consistent with it.", "Coordinates of k are in the reciprocal axes of the conventional cell."], "structure": {"cell": {"a": 11.177, "b": 5.647, "c": 5.281, "beta": 114.21}, "sites": [["Sr", "4i", 0.2375, 0, 0.707], ["Pd", "2a", 0, 0, 0], ["U", "2d", 0, 0.5, 0.5], ["O", "4i", 0.3183, 0, 0.2107], ["O", "8j", 0.0751, 0.242, 0.3059]], "relaxed_in": "r²SCAN", "starting_structure": "a calculated one from the Alexandria database"}, "values": {"band_gap_eV": 2.81, "gap_type": "indirect, but nearly direct", "valence_top_at": "zone-boundary point k = (1, 0, −0.5)", "conduction_bottom_at": "zone-boundary point k = (0, 0, 0.5)", "least_direct_gap_eV": 2.82, "least_direct_gap_at": "zone-boundary point k = (1, 0, −0.5)", "band_gap_with_spin_orbit_eV": 2.77, "gap_type_with_spin_orbit": "direct, or nearly so", "least_direct_gap_with_spin_orbit_eV": 2.77}, "ground_state": {"method": "r²SCAN", "program": "dft", "energy_above_hull_meV_per_atom": 68, "band_gap_eV": 1.33, "band_gap_with_spin_orbit_eV": 1.21, "magnetic_order": "none"}, "run_times": {"this_property": ["HSE06 single point with band energies, 2 runs (10 atoms): 17 s (30 k-points, bands at 1 k-point) and 79 s (5×5×5 k-mesh, bands at 7 k-points) on 16 vCPUs.", "HSE06+SOC single point with band energies (10 atoms, 30 k-points, bands at 1 k-point): 3.2 min on 16 vCPUs (Intel Xeon).", "Together these used 77 vCPU-minutes."]}}